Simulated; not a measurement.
{"formula": "Sc4PdPt5", "space_group": "C2/m", "property": "orbital make-up of the electronic states", "method": {"name": "r²SCAN, with Löwdin's projections of the states", "program": "our DFT code", "known_error": "In our tests on 61 crystals, our DFT code and VASP agreed within 0.05 eV on a centre and 1 point on a share nine times in ten, but another choice of orbitals often changes a share by 10 to 60% of itself, and typically moves a centre by 0.1 eV, or by 0.3 for an early metal's d and 0.7 for a metal's p."}, "notes": ["Our DFT code projects the states on free atoms' orbitals, made orthogonal by Löwdin's method, and our own script averages over energy, so counts and shares are approximate.", "A shell's centre is the mean energy of the middle 80% of its filled states, over all its element's atoms, and its marks are the means around their 10% and 90% points. Its count includes its share of the bonds, so a formally empty shell has one too.", "Energies are from the Fermi level, and states are counted down to −12 eV, or −17 for Sc 3d. A shell may have gaps between its marks, so its centre is a mean and needn't be a level. Weight in a distant band can pull a mark far out, and the centre too.", "Densities of states are of both spins, and are converged to about 5%, except beside narrow peaks and in dips. Those at the Fermi level are averaged over about 0.1 eV, so beside a steep edge they take in its tail.", "The rest of the states lies in shells that aren't named, such as most elements' outer s, or in no orbital, as between the atoms. Most metals' empty p shells aren't projected on, so their neighbours' counts and shares take in part of that weight.", "The d shell of Sc is wide enough to take in part of the neighbours' states, so its weight in the filled states and at the Fermi level can be too high.", "These states are calculated without spin–orbit coupling, which would split Pt 5d."], "structure": {"cell": {"a": 15.156, "b": 4.383, "c": 5.396, "beta": 99.54}, "sites": [["Sc", "4i", 0.1733, 0, 0.3295], ["Sc", "4i", 0.3886, 0, 0.2095], ["Pd", "2a", 0, 0, 0], ["Pt", "2c", 0, 0, 0.5], ["Pt", "4i", 0.2339, 0, 0.8358], ["Pt", "4i", 0.4318, 0, 0.7277]], "relaxed_in": "r²SCAN", "starting_structure": "a calculated one from the Alexandria database"}, "values": {"filled_shells": {"Sc 3d": {"electrons_per_atom": 1.7, "centre_eV": -2.77, "lower_mark_eV": -5.2, "upper_mark_eV": -0.4}, "Pd 4d": {"electrons_per_atom": 9.3, "centre_eV": -3.08, "lower_mark_eV": -5.2, "upper_mark_eV": -1.4}, "Pt 5d": {"electrons_per_atom": 9.0, "centre_eV": -3.5, "lower_mark_eV": -5.1, "upper_mark_eV": -1.8}}, "states_at_the_fermi_level_per_eV_per_atom": 0.52, "mean_states_per_eV_per_atom_in_ranges_from_the_fermi_level": {"−1.5 to 0 eV": 0.48, "−0.3 to 0 eV": 0.48, "0 to 0.3 eV": 0.57, "0 to 1.5 eV": 0.59}, "shares_at_the_fermi_level_percent": {"Sc 3d": 48, "Pt 5d": 16, "Pd 4d": 5, "the rest": 31}, "states_at_the_fermi_level_per_eV_per_atom_of_its_element": {"Sc 3d": 0.63, "Pd 4d": 0.27, "Pt 5d": 0.16}}, "ground_state": {"method": "r²SCAN", "program": "our DFT code", "energy_above_hull_meV_per_atom": 38, "magnetic_order": "none"}, "notes_on_the_results": {"notes": ["Within 1.5 eV of the Fermi level the density of states, per eV and atom and averaged over about 0.1 eV, is highest (1.11) at the lower end of that range. Within 1.5 eV of the Fermi level it is lowest (0.35) at −1.00 eV."]}, "run_times": {"this_property": ["Our DFT code, r²SCAN single point with density of states (10 atoms, 567 k-points, 3,328-point k-mesh for the density of states): 77 s on 16 vCPUs (AMD EPYC)."]}}